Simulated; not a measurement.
{"formula": "Na3Sb", "space_group": "P6_3/mmc", "property": "relaxed structure and ground state", "method": {"name": "OFR2", "program": "VASP 6.6.1", "in_general": "The crystal is relaxed with density functional theory in VASP, a plane-wave PAW code, using OFR2, a meta-GGA functional that takes the density's Laplacian in place of the orbitals' kinetic energy, with spin. DFT starts from a learned potential's guess (PET-MAD or PET-OMat) where that lies near the starting structure, and from the starting structure too where the guess goes far. A few collinear magnetic orders are tried wherever a moment survives, and the relaxation keeps the starting symmetry unless such an order lowers it. All this is at 0 K, for perfectly ordered crystals, without zero-point energy, spin–orbit coupling, a Hubbard U or long-range dispersion forces. VASP gives the energies, forces and stresses, and our own optimiser moves the atoms and the cell, with the stress corrected for the finite cutoff. In our tests 14 of 17 magnets with up to four atoms gave a result, for 4 to 38 core-hours each, and most larger ones hadn't after three hours on 16 CPUs. Its stress missed its energy's slope by enough to move the volumes of elemental H, Mn and Fe by 4 to 5%, and its forces on Zr were noisy by up to 0.08 eV/Å. Two elements that it doesn't take here converged in it to energies that seem too low by over 0.1 eV per atom, and a compound could do the same.", "caveats": ["In our tests this functional took one or more elements, which it isn't run on, to energies that seem too low by over 0.1 eV per atom. A compound could do the same."]}, "values": {"volume_Å3_per_atom": 28.23, "density_g_per_cm3": 2.8, "formation_energy_eV_per_atom": -0.498, "band_gap_eV": 0.79, "least_direct_gap_eV": 0.79, "magnetic_order": "none"}, "structure": {"cell": {"a": 5.271, "c": 9.386}, "sites": [["Na", "2b", 0, 0, 0.25], ["Na", "4f", "1/3", "2/3", 0.583], ["Sb", "2c", "1/3", "2/3", 0.25]], "relaxed_in": "OFR2", "starting_structure": "a measured one from the Crystallography Open Database", "before_relaxation": {"space_group": "P6_3/mmc", "cell": {"a": 5.355, "c": 9.496}, "sites": [["Na", "2b", 0, 0, 0.25], ["Na", "4f", "1/3", "2/3", 0.583], ["Sb", "2c", "1/3", "2/3", 0.25]]}}, "measured": ["Measured at an unlisted temperature: a = 5.355 Å and c = 9.496 Å (Zeitschrift für Physikalische Chemie, Abteilung B: Chemie der Elementarprozesse, Aufbau der Materie 37, 323, 1937; COD 1010292). Cells that old were often given in kX units, and so may be 0.2% too short. The relaxed volume is 4.2% smaller. In the measured cell, the relaxed fractional coordinates put every atom within 0.01 Å of its measured place."], "notes_on_the_results": {"notes": ["Relaxed Na₃Sb: space group P6_3/mmc, 8 atoms in the primitive cell, 28.23 Å³ per atom, 2.80 g/cm³", "Neighbours: Na1 has 3 Sb at 3.04 Å and 6 Na at 3.42 Å. Na2 has 4 Sb (1 at 3.13 and 3 at 3.42 Å) and 7 Na (1 at 3.13 and 6 at 3.42 Å). Sb has 11 Na (3 at 3.04, 2 at 3.13 and 6 at 3.42 Å).", "Formation energy: −0.498 eV per atom, from bcc Na (space group Im-3m) and rhombohedral Sb (space group R-3m).", "Magnetism: no moments survive from a start with parallel spins.", "Band gap (OFR2): 0.79 eV, direct, at Γ."]}, "run_times": {"this_calculation": ["VASP, OFR2 single point, 2 runs (8 atoms): 11 min (32 k-points, spin-polarised, light settings) and 19 min (144 k-points) on 4 vCPUs.", "The learned potential PET-OMat, finite-difference Hessian to precondition DFT's relaxation (8 atoms): 7 s on 4 vCPUs (Intel Xeon).", "VASP, OFR2 relaxation (8 atoms, 75 k-points, 3 steps): 15 min on 16 vCPUs (AMD EPYC).", "VASP, OFR2 single point with band energies (8 atoms, 144 k-points, bands at 67 k-points): 8.7 min on 16 vCPUs (AMD EPYC).", "Together these used 8.2 vCPU-hours."]}}